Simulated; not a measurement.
{"formula": "Mg2Al2Se5", "space_group": "P-3m1", "property": "point defect", "of": {"defect": "interstitial H"}, "method": {"name": "r²SCAN+rVV10 supercell at one k-point, searched from several starting structures in PBEsol, corrected for its size, and set against HSE06's band edges", "program": "VASP 6.6.1, with our DFT code for the band edges and the permittivity, and pydefect 0.10.1 for the correction", "known_error": "Hydrogen's levels were 0.07 eV from measured ones on average in eight semiconductors; formation energies were 0.5 eV off for Schottky and Frenkel pairs, nearly all in halides, and a like calculation of neutral oxygen vacancies was 0.8 eV off."}, "notes": ["Charges from +1 to −1 were calculated, in a supercell of 63 atoms whose images lie 10.2 Å apart. There, at one mean-value k-point, away from Γ, VASP relaxed eleven defect structures with PBEsol, and then, with r²SCAN+rVV10, the best at each charge that the defect held. A relaxation stops, often at its first step in the second functional, once it is predicted to gain under 4 meV more in the first or 8 meV in the second, and that gain is counted. One that runs out of steps may have up to 50 meV left. The size correction (after Kumagai and Oba) uses a static permittivity of 7.3 to 10.5 by axis.", "H₂ is taken as no richer than at 1000 K and 1 bar, and all else is at 0 K.", "Only its likeliest places were calculated, so a lower one may have been missed. Only the nearest neighbours are listed, so longer bonds may be left out.", "The remaining notes are on the crystal's structure and ground state.", "The gap in r²SCAN+rVV10 is typically 20 to 30% too narrow, by our tests."], "caution": "Some of these results are doubtful; see the notes after them.", "values": {"host_band_gap_eV": 2.13, "stable_charges": [1, -1], "transition_levels": [{"charges": "+1/-1", "above_valence_band_eV": 0.89, "below_conduction_band_eV": 1.24}], "formation_energy_with_fermi_level_at_valence_band_top_eV": {"+1": 0.53, "-1": 2.31}, "formation_energy_with_fermi_level_in_mid_gap_eV": 1.24, "growth_for_these_energies": {"favours_the_defect": "most", "chemical_potentials_from_elements_at_0_K_eV": {"H": -0.71}, "in_equilibrium_with": ["H₂ gas at 1000 K and 1 bar"]}}, "structure": {"cell": {"a": 3.873, "c": 16.034}, "sites": [["Mg", "2d", "1/3", "2/3", 0.099], ["Al", "2d", "1/3", "2/3", 0.67], ["Se", "1a", 0, 0, 0], ["Se", "2d", "1/3", "2/3", 0.3956], ["Se", "2d", "1/3", "2/3", 0.8126]], "relaxed_in": "r²SCAN+rVV10", "starting_structure": "a calculated one from the Materials Project"}, "ground_state": {"method": "r²SCAN+rVV10", "program": "our DFT code", "energy_above_hull_meV_per_atom": 17, "magnetic_order": "none"}, "notes_on_the_results": {"notes": ["Aligned by the mean electrostatic potential, HSE06's valence-band top lies 0.30 eV below r²SCAN+rVV10's, and its conduction-band bottom 0.02 eV above r²SCAN+rVV10's, whose gap is 1.81 eV with the supercell's settings. Unless it is said below, a deep level stays put while those edges move, so its depth changes by that edge's shift.", "The level (+1/−1) takes more than one electron at once (negative U), and there the charge 0 lies 0.65 eV higher with its hole self-trapped (and its self-interaction taken out).", "At a charge of +1, it has 1 Se at 1.52 Å. At a charge of −1, it has 3 Al at 1.88 to 1.95 Å.", "These further numbers aren't settled. The distortion that traps the hole costs 0.70 eV, so that its light would peak at 1.20 eV.", "With the Fermi level at the valence-band top, the formation energy is 2.07 eV at a charge of 0. By these runs that charge is never stable."]}, "run_times": {"this_property": ["Our DFT code, r²SCAN single point, 2 runs (9 atoms): 9 s (72 k-points) and 9 s (225 k-points) on 4 vCPUs (AMD EPYC).", "Our DFT code, r²SCAN single point with band energies, 2 runs (9 atoms, 72 k-points): 9 s (bands at 3 k-points) and 12 s (bands at 55 k-points) on 4 vCPUs (AMD EPYC).", "Our DFT code, HSE06 single point with band energies (9 atoms, 72 k-points, bands at 1 k-point): 37 s on 16 vCPUs (AMD EPYC).", "Our DFT code, r²SCAN single point with band energies (9 atoms, 144 k-points, bands at 4 k-points): 7 s on 4 vCPUs (AMD EPYC).", "Our DFT code, r²SCAN DFPT Γ-point phonons, permittivity and Born charges with their ground state (9 atoms, 98 k-points, 300-point k-mesh for the density and further k-points of its own for the field's response): 44 s on 16 vCPUs (AMD EPYC).", "pydefect, finite-size charge corrections, 17 runs: 3 to 5 s each on 4 vCPUs (AMD EPYC), summing to 68 s.", "Its runs, timed or not, include those on the perfect crystal, and any on an element, but not those behind its hull of competing phases."]}}